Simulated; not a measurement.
{"formula": "CrPd12Ag3", "space_group": "P4/mmm", "property": "electric field gradients and quadrupole couplings", "method": {"name": "r²SCAN", "program": "our DFT code", "known_error": "In our tests on 74 crystals, none a known magnet or with a U, 83 quadrupole couplings lay typically 10% from the measured ones, but small ones can be far off, and in four salts with nearly degenerate d orbitals Fe's Mössbauer splittings were mostly 1.6 to 3 times too large."}, "notes": ["The gradients are for atoms at rest. Vzz is the tensor's principal value of largest size. A coupling is the size of eQVzz/h, for the isotope's tabulated quadrupole moment Q (Stone, IAEA, INDC(NDS)-0833, 2021). A site's number counts its element's sites in the structure's order.", "The gradients are those of the magnetic state, whose order, uneven filling of the orbitals or slight distortion can give a site a gradient or an asymmetry that the structure's symmetry forbids. Where it makes a site's atoms differ, the largest is given. An NQR line leaves out the hyperfine field of that order, which would split it.", "The remaining notes are on the crystal's structure and ground state.", "r²SCAN puts the magnetic metals Cr, Fe and Co too low in energy beside many of their compounds, so one that has been made can seem unstable, most of all where that element is among its competing phases.", "r²SCAN can give a metal moments that are too large, or that the real one lacks, and can choose the wrong order."], "caution": "Some of these results are doubtful; see the notes after them.", "structure": {"cell": {"a": 3.938, "c": 15.74}, "sites": [["Cr", "1a", 0, 0, 0], ["Pd", "1c", 0.5, 0.5, 0], ["Pd", "1d", 0.5, 0.5, 0.5], ["Pd", "2h", 0.5, 0.5, 0.2471], ["Pd", "4i", 0, 0.5, 0.1199], ["Pd", "4i", 0, 0.5, 0.3738], ["Ag", "1b", 0, 0, 0.5], ["Ag", "2g", 0, 0, 0.2476]], "relaxed_in": "r²SCAN", "starting_structure": "a calculated one from the Alexandria database"}, "values": {"sites": {"Cr": {"Vzz_1e21_V_per_m2": 1.35, "asymmetry": 0.0, "Vzz_axis": "along c", "isotope": "53Cr", "quadrupole_coupling_size_MHz": 4.9, "highest_NQR_line_MHz": 2.45}, "Pd1": {"Vzz_1e21_V_per_m2": -2.66, "asymmetry": 0.0, "isotope": "105Pd", "quadrupole_coupling_size_MHz": 42.5, "highest_NQR_line_MHz": 12.7}, "Pd2": {"Vzz_1e21_V_per_m2": 2.89, "asymmetry": 0.0, "isotope": "105Pd", "quadrupole_coupling_size_MHz": 46.2, "highest_NQR_line_MHz": 13.9}, "Pd3": {"Vzz_1e21_V_per_m2": 1.88, "asymmetry": 0.0, "isotope": "105Pd", "quadrupole_coupling_size_MHz": 30.0, "highest_NQR_line_MHz": 9.0}, "Pd4": {"Vzz_1e21_V_per_m2": -1.2, "asymmetry": 0.31, "isotope": "105Pd", "quadrupole_coupling_size_MHz": 19.1, "highest_NQR_line_MHz": 5.62}, "Pd5": {"Vzz_1e21_V_per_m2": 2.41, "asymmetry": 0.36, "isotope": "105Pd", "quadrupole_coupling_size_MHz": 38.5, "highest_NQR_line_MHz": 11.3}, "Ag1": {"Vzz_1e21_V_per_m2": null}, "Ag2": {"Vzz_1e21_V_per_m2": 0.38, "asymmetry": 0.0}}}, "ground_state": {"method": "r²SCAN", "program": "our DFT code", "energy_above_hull_meV_per_atom": 11, "magnetic_order": "antiferromagnetic"}, "notes_on_the_results": {"notes": ["In 10²¹ V/m², Vzz comes out as −0.05 (asymmetry 0.00) at Ag1. That isn't given as a value, since it changes much with the k-points.", "At Cr, a coarser mesh of k-points changes the gradient by 7%.", "By Löwdin's projections, Cr's d orbitals hold 4.83 electrons, and dxy + dx²−y² − (dxz + dyz)/2 − dz² is +0.09, with z along the axis of Vzz. These counts move charge from anions to cations, so they compare only between sites with like neighbours, and to about 0.03 electron. A positive imbalance makes Vzz more positive, but uneven p orbitals, which aren't counted, often outweigh it.", "The gradient at Pd1, Pd2, Pd3, Pd4 and Pd5 is what is left of large parts that cancel. In our repeats of gradients over 0.3 × 10²¹ V/m² that passed our other checks, our DFT code's and VASP's sizes differed by over a quarter at 3 of 36 sites of Pd and 12 of 55 of Pt.", "At Pd1, Pd2, Pd3, Pd4, Pd5 and Ag2, a coarser mesh of k-points may change the gradient by up to a quarter, or by 0.04 × 10²¹ V/m² where it is small."]}, "run_times": {"this_property": ["Our DFT code, r²SCAN single point with electric field gradients, 2 runs (32 atoms, spin-polarised): 1.7 min (243 k-points) and 2.2 min (128 k-points) on 16 vCPUs.", "Our DFT code, r²SCAN single point (32 atoms, 324 k-points, spin-polarised): 3.6 min on 16 vCPUs (AMD EPYC).", "Together these used 2.0 vCPU-hours."]}}